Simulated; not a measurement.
{"formula": "C10H12CoN2O6S", "space_group": "C2/c", "property": "effective masses", "method": {"name": "r²SCAN+rVV10 without spin–orbit coupling or phonons, as the bare bands' conductivity masses, averaged over each edge's carriers at 300 K", "program": "The DFT code and BoltzTraP2 26.3.1"}, "notes": ["A carrier's mass is the harmonic mean over directions.", "The distance to the next band is the least at one k-point, among the states within 0.1 eV of the edge.", "The masses are averaged over magnetic domains.", "The moments are held in their order, which a real crystal may have lost at 300 K. Another order, even of nearly the same energy, can halve or double a heavy mass.", "Values are capped at 50 mₑ. A heavier mass is only rough, and the interpolation's noise can make it far too light.", "The remaining notes are on the crystal's structure and ground state.", "Without a U, the gap in r²SCAN+rVV10 of a compound with moments on an open d shell can be several times too narrow.", "r²SCAN+rVV10 can choose the wrong magnetic order, or give one to a crystal that really has none."], "caution": "Some of these results are doubtful; see the notes after them.", "values": {"electron_mass_mₑ": "over 50", "electron_masses_by_direction_mₑ": {"at 12° from [101]": "over 50", "along b": "over 50", "at 22° from c": "over 50"}, "electron_density_of_states_mass_mₑ": 19, "effective_density_of_conduction_states_at_300_K_per_cm3": 2.1e+21, "distance_to_the_next_conduction_band_of_its_spin_eV": 0.0, "hole_mass_mₑ": "over 50", "hole_masses_by_direction_mₑ": {"along c": "over 50", "along b": "over 50", "normal to the bc plane": "over 50"}, "hole_density_of_states_mass_mₑ": 26, "effective_density_of_valence_states_at_300_K_per_cm3": 3.2e+21, "distance_to_the_next_valence_band_of_its_spin_eV": 0.01}, "structure": {"cell": {"a": 15.221, "b": 12.656, "c": 6.563, "beta": 104.83}, "sites": [["N", "8f", 0.0878, 0.1465, 0.2707], ["H", "8f", 0.0693, 0.1189, 0.7696], ["H", "8f", 0.0881, 0.458, 0.3083], ["H", "8f", 0.0986, 0.3968, 0.1113], ["H", "8f", 0.2043, 0.2336, 0.3025], ["H", "8f", 0.1944, 0.4232, 0.6667], ["H", "8f", 0.2357, 0.1037, 0.8197], ["Co", "4e", 0, 0.2727, 0.25], ["C", "8f", 0.0495, 0.0501, 0.2631], ["C", "8f", 0.1011, 0.0419, 0.7794], ["C", "8f", 0.1776, 0.1539, 0.2967], ["C", "8f", 0.1941, 0.0333, 0.8064], ["C", "8f", 0.2335, 0.0662, 0.3156], ["O", "8f", 0.0238, 0.2735, 0.5883], ["O", "8f", 0.0788, 0.4092, 0.8527], ["O", "8f", 0.0991, 0.3866, 0.2611], ["S", "4e", 0, 0.6587, 0.25]], "relaxed_in": "r²SCAN+rVV10", "starting_structure": "a measured one from the Crystallography Open Database"}, "ground_state": {"method": "r²SCAN+rVV10", "program": "dft", "energy_above_hull_meV_per_atom": 180, "magnetic_order": "antiferromagnetic"}, "notes_on_the_results": {"notes": ["Electrons: 180 mₑ at 12° from [101], 320 along b and 500 at 22° from c, with a harmonic mean of 280. Their density-of-states mass, with all bands and valleys, is 18.9 mₑ. At the edge's own wavevector, the next band of its spin lies 0.01 eV higher. Among the states within 0.1 eV of the edge, that vertical distance falls to zero.", "Holes: 220 mₑ along c, 900 along b and 5700 normal to the bc plane, with a harmonic mean of 510. Their density-of-states mass, with all bands and valleys, is 25.6 mₑ. At the edge's own wavevector, the next band of its spin lies 0.01 eV lower. Among the states within 0.1 eV of the edge, that vertical distance is no smaller.", "The gap of these bands, 1.92 eV, is well under HSE06's, 3.77, but HSE06 can overstate the gaps of such compounds, so either may be the nearer.", "The magnetic cell is twice as large as the crystal's primitive cell. That folds the bands, so the next band can be the same one, brought from another wavevector."], "on_the_method": {"known_error": "We have no test on magnets or on bands as narrow as its electrons' and holes', whose masses depend strongly on the functional, and whose real carriers often hop as small polarons."}}, "run_times": {"this_property": ["r²SCAN+rVV10 single point with band energies, 7 runs (128 atoms, 48 k-points, spin-polarised): from 1.8 min (bands at 2 k-points) to 7.5 min (bands at 160 k-points) on 16 vCPUs (AMD EPYC), summing to 38 min.", "BoltzTraP2, band interpolation and Boltzmann transport (128 atoms, 24 bands, 76 irreducible k-points): 5 s on 4 vCPUs (AMD EPYC).", "Together these used 10 vCPU-hours."]}}